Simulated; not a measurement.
{"formula": "RbGeBrF2", "space_group": "P2_1/m", "property": "band gap", "method": {"name": "HSE06, without phonons or spin–orbit coupling, but for the values that name the coupling", "program": "dft"}, "notes": ["Coordinates of k are in the reciprocal axes of the conventional cell."], "structure": {"cell": {"a": 5.848, "b": 6.306, "c": 7.277, "beta": 111.62}, "sites": [["Rb", "2e", 0.151, 0.25, 0.3391], ["Ge", "2e", 0.3498, 0.25, 0.8891], ["Br", "2e", 0.759, 0.25, 0.8282], ["F", "4f", 0.2289, 0.0425, 0.7037]], "relaxed_in": "r²SCAN+rVV10", "starting_structure": "a calculated one, made by putting other elements into a structure from the Materials Project or the Crystallography Open Database and relaxing it with the learned potential PET-OMat"}, "values": {"band_gap_eV": 4.7, "gap_type": "indirect", "valence_top_at": "zone-boundary point k = (0.5, 0.5, 0)", "conduction_bottom_at": "zone-boundary point k = (0.5, 0, −0.5)", "least_direct_gap_eV": 4.75, "least_direct_gap_at": "zone-boundary point k = (0.5, 0, −0.5)", "band_gap_with_spin_orbit_eV": 4.68}, "ground_state": {"method": "r²SCAN+rVV10", "program": "dft", "energy_above_hull_meV_per_atom": 73, "band_gap_eV": 4.08, "magnetic_order": "none"}, "notes_on_the_results": {"notes": ["The gap with spin–orbit coupling is HSE06's, less the 0.02 eV that the coupling takes from the gap in r²SCAN on this structure."], "on_the_method": {"known_error": "In our tests on ten ionic halides to which it gave 4 to 6 eV, HSE06 was 1.1 to 2.6 eV narrower than the measured band gap."}}, "run_times": {"this_property": ["HSE06 single point with band energies (10 atoms, 24 k-points, bands at 4 k-points): 13 s on 16 vCPUs (Intel Xeon).", "r²SCAN single point, 2 runs (10 atoms): 8 s (36 k-points) and 21 s (150 k-points) on 4 vCPUs (Intel Xeon).", "r²SCAN single point with band energies (10 atoms, 36 k-points, bands at 103 k-points): 6 s on 16 vCPUs (Intel Xeon).", "r²SCAN single point with band energies, 2 runs (10 atoms, 36 k-points): 10 s (bands at 40 k-points) and 13 s (bands at 15 k-points) on 4 vCPUs (Intel Xeon).", "r²SCAN+SOC single point with band energies (10 atoms, 36 k-points, with a search for the band edges over many further k-points): 15 s on 16 vCPUs (Intel Xeon).", "Together these used 13 vCPU-minutes.", "Of these, the runs added for a study of the band edges with spin–orbit coupling (methods run: r²SCAN, r²SCAN+SOC) used 9.1 vCPU-minutes.", "A calculation may also rest on runs that weren't added for it."]}}